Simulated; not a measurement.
{"formula": "Cu3Ga3Te4Se2", "space_group": "C2", "property": "point defect", "of": {"defect": "F on Te's site", "site": ["Te", "4c", 0.0811, 0.7529, 0.0913]}, "method": {"name": "HSE06 supercell at one k-point, with the atoms held where r²SCAN+rVV10 left them after a search in PBEsol, and corrected for its size", "program": "VASP 6.6.1, with our DFT code for the band gap and the permittivities, and pydefect 0.10.1 for the correction", "known_error": "Twenty donors' levels were 0.13 eV from measured ones on average, but the eight deeper than 0.1 eV were 0.3 off and the worst 1.2."}, "notes": ["Charges from +1 to −1 were calculated, in a supercell of 96 atoms whose images lie 11.7 Å apart. There, at one mean-value k-point, away from Γ, VASP relaxed 13 defect structures with PBEsol, and then, with r²SCAN+rVV10, the best at each charge that the defect held. A relaxation stops, often at its first step in the second functional, once it is predicted to gain under 4 meV more in the first or 8 meV in the second, and that gain is counted. One that runs out of steps may have up to 50 meV left. The size correction (after Kumagai and Oba) uses a static permittivity of 12.6 to 13.5 by axis. Of three sites it is on the one that is lowest at a charge of +1, by 0.06 and 0.10 eV in PBEsol. Its other charges were started only there, and on another site its levels may differ. Of the four sites that Te has, only three were calculated.", "Only the nearest neighbours are listed, so longer bonds may be left out.", "The remaining notes are on the crystal's structure and ground state.", "r²SCAN+rVV10 puts Cu's and Ag's filled d levels too high, so such a compound's gap is typically 0.6 to 1.1 eV too narrow, and can close.", "With spin–orbit coupling a gap in r²SCAN+rVV10 is usually too narrow, so it needn't be nearer the real one than the gap without."], "caution": "The crystal's structure or ground state is in some doubt; see the notes after the results.", "structure": {"cell": {"a": 35.382, "b": 5.875, "c": 5.86, "beta": 99.27}, "sites": [["Cu", "4c", 0.0363, 0, 0.2854], ["Cu", "4c", 0.1253, 0.5145, 0.3844], ["Cu", "4c", 0.2057, 0.5201, 0.9399], ["Ga", "4c", 0.0385, 0.498, 0.7887], ["Ga", "4c", 0.1246, 0.9961, 0.865], ["Ga", "4c", 0.2066, 0.9907, 0.4686], ["Te", "4c", 0.0812, 0.2501, 0.5629], ["Te", "4c", 0.0811, 0.7529, 0.0913], ["Te", "4c", 0.1663, 0.2633, 0.1652], ["Te", "4c", 0.2499, 0.2538, 0.7637], ["Se", "2a", 0, 0.2501, 0], ["Se", "2b", 0, 0.7478, 0.5], ["Se", "4c", 0.1649, 0.7494, 0.6637]], "relaxed_in": "r²SCAN+rVV10", "starting_structure": "a calculated one from the Materials Project"}, "values": {"host_band_gap_eV": 1.31, "stable_charges": [1, -1], "transition_levels": [{"charges": "+1/-1", "above_valence_band_eV": 0.63, "below_conduction_band_eV": 0.68}]}, "ground_state": {"method": "r²SCAN+rVV10", "program": "our DFT code", "energy_above_hull_meV_per_atom": 17, "magnetic_order": "none"}, "notes_on_the_results": {"notes": ["VASP then ran HSE06 on three of the defect's structures and on the perfect cell, with the atoms held. Those are the states that were stable in r²SCAN or might become so, and the hybrid hasn't tested any other charge. The valence-band top is the perfect cell's highest level, moved by r²SCAN's step from its k-point to the true top, and the gap of 1.3 eV is HSE06's by our DFT code. These values leave out spin–orbit coupling, which narrows the ground state's gap by 0.13 eV.", "As the Fermi level rises through the gap, the defect's charge goes from +1 to −1. (+1/−1) lies 0.63 eV above the valence-band top and 0.68 eV below the conduction-band bottom. It takes more than one electron at once (negative U), and there the charge 0 lies 0.29 eV higher.", "Counting from the valence-band top, the study from r²SCAN+rVV10's energies, in the same gap, has (+1/−1) at 0.59 eV.", "At a charge of +1, it has 2 Ga at 2.01 Å, where Te had 2 Cu at 2.55 Å and 2 Ga at 2.61 Å (of which 2 Cu are now 3.67 to 3.75 Å away), and lies 1.0 Å off the site. At a charge of −1, it has 2 Ga at 1.85 to 2.74 Å and 1 Cu at 2.49 Å, where Te had 2 Cu at 2.55 Å and 2 Ga at 2.61 Å (of which 1 Cu is now 3.13 Å away), and lies 1.1 Å off the site, and one Ga atom has moved 1.1 Å towards the defect's site.", "The remaining notes are on the crystal's structure and ground state.", "The ground state's band edges weren't searched for again with spin–orbit coupling, so its gap with that may be too wide."]}, "run_times": {"this_property": ["Our DFT code, r²SCAN single point (24 atoms, 20 k-points): 29 s on 4 vCPUs (AMD EPYC 9R45).", "Our DFT code, r²SCAN single point (24 atoms, 80 k-points): 26 s on 16 vCPUs (AMD EPYC).", "Our DFT code, r²SCAN single point with band energies, 3 runs (24 atoms): from 54 s (35 k-points, bands at 4 k-points) to 5.1 min (42 k-points, bands at 62 k-points) on 4 vCPUs (Intel Xeon), summing to 7.1 min.", "Our DFT code, HSE06 single point with band energies (24 atoms, 25 k-points, bands at 1 k-point): 7.7 min on 32 vCPUs (Intel Xeon).", "Our DFT code, r²SCAN DFPT Γ-point phonons, permittivity and Born charges with their ground state (24 atoms, 80 k-points, further k-points of its own for the field's response): 12 min on 16 vCPUs (AMD EPYC).", "pydefect, finite-size charge corrections, 14 runs: 2 to 3 s each on 4 vCPUs, summing to 29 s.", "Its runs, timed or not, include those on the perfect crystal, and the semilocal search for the defect's structures."]}}